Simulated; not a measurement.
{"formula": "KAuGeS3", "space_group": "P2_1/c", "property": "electric field gradients and quadrupole couplings", "method": {"name": "r²SCAN+rVV10", "program": "dft", "known_error": "These runs use's own PAW data, which differ from the ground state's."}, "notes": ["The gradients are for atoms at rest. Vzz is the tensor's principal value of largest size. A coupling is the size of eQVzz/h, for the isotope's tabulated quadrupole moment Q (Stone, IAEA, INDC(NDS)-0833, 2021). A site's number counts its element's sites in the structure's order.", "Spin–orbit coupling is left out, which can move the gradients at and beside Au. In our tests it moved some heavy elements' by next to nothing, and Bi's in Bi₂Se₃ by over half.", "The remaining notes are on the crystal's structure and ground state.", "The gap in r²SCAN+rVV10 is typically 20 to 30% too narrow, by our tests.", "With spin–orbit coupling a gap in r²SCAN+rVV10 is usually too narrow, so it needn't be nearer the real one than the gap without."], "caution": "Some of these results are doubtful; see the notes after them.", "values": {"sites": {"K1": {"Vzz_1e21_V_per_m2": 1.2, "asymmetry": 0.63, "isotope": "39K", "quadrupole_coupling_size_MHz": 1.75, "highest_NQR_line_MHz": 0.932}, "K2": {"Vzz_1e21_V_per_m2": 1.55, "asymmetry": 0.03, "isotope": "39K", "quadrupole_coupling_size_MHz": 2.26, "highest_NQR_line_MHz": 1.13}, "Au1": {"Vzz_1e21_V_per_m2": -52.7, "asymmetry": 0.11, "Vzz_axis": "towards a neighbouring S", "isotope": "197Au", "quadrupole_coupling_size_MHz": 697, "highest_NQR_line_MHz": 349}, "Au2": {"Vzz_1e21_V_per_m2": -50.4, "asymmetry": 0.27, "Vzz_axis": "towards a neighbouring S", "isotope": "197Au", "quadrupole_coupling_size_MHz": 666, "highest_NQR_line_MHz": 337}, "Ge1": {"Vzz_1e21_V_per_m2": 4.81, "asymmetry": 0.67, "isotope": "73Ge", "quadrupole_coupling_size_MHz": 22.8, "highest_NQR_line_MHz": 3.66}, "Ge2": {"Vzz_1e21_V_per_m2": 5.25, "asymmetry": 0.9, "isotope": "73Ge", "quadrupole_coupling_size_MHz": 24.9, "highest_NQR_line_MHz": 3.86}, "S1": {"Vzz_1e21_V_per_m2": -14.9, "asymmetry": 0.9, "isotope": "33S", "quadrupole_coupling_size_MHz": 25.0, "highest_NQR_line_MHz": 14.1}, "S2": {"Vzz_1e21_V_per_m2": -14.9, "asymmetry": 0.83, "isotope": "33S", "quadrupole_coupling_size_MHz": 25.0, "highest_NQR_line_MHz": 13.9}, "S3": {"Vzz_1e21_V_per_m2": 14.7, "asymmetry": 0.97, "isotope": "33S", "quadrupole_coupling_size_MHz": 24.7, "highest_NQR_line_MHz": 14.2}, "S4": {"Vzz_1e21_V_per_m2": 13.9, "asymmetry": 1.0, "isotope": "33S", "quadrupole_coupling_size_MHz": 23.3, "highest_NQR_line_MHz": 13.4}, "S5": {"Vzz_1e21_V_per_m2": -15.7, "asymmetry": 0.59, "isotope": "33S", "quadrupole_coupling_size_MHz": 26.4, "highest_NQR_line_MHz": 13.9}, "S6": {"Vzz_1e21_V_per_m2": -15.4, "asymmetry": 0.67, "isotope": "33S", "quadrupole_coupling_size_MHz": 25.8, "highest_NQR_line_MHz": 13.8}}}, "structure": {"cell": {"a": 10.616, "b": 11.01, "c": 11.653, "beta": 119.13}, "sites": [["K", "4e", 0.0887, 0.23, 0.1233], ["K", "4e", 0.3722, 0.7348, 0.7021], ["Au", "4e", 0.0123, 0.5911, 0.1396], ["Au", "4e", 0.0158, 0.583, 0.6803], ["Ge", "4e", 0.334, 0.5012, 0.4186], ["Ge", "4e", 0.3359, 0.0045, 0.4455], ["S", "4e", 0.1823, 0.5026, 0.4991], ["S", "4e", 0.2071, 0.6638, 0.8678], ["S", "4e", 0.2138, 0.1723, 0.4274], ["S", "4e", 0.2326, 0.5025, 0.2024], ["S", "4e", 0.4773, 0.0269, 0.3501], ["S", "4e", 0.499, 0.1506, 0.9916]], "relaxed_in": "r²SCAN+rVV10", "starting_structure": "a measured one from the Crystallography Open Database"}, "ground_state": {"method": "r²SCAN+rVV10", "program": "dft", "energy_above_hull_meV_per_atom": 0, "magnetic_order": "none"}, "notes_on_the_results": {"notes": ["By Löwdin's projections in the DFT code, Au1's d orbitals hold 9.68 electrons, and dxy + dx²−y² − (dxz + dyz)/2 − dz² is +0.25, with z along the axis of Vzz; Au2's d orbitals hold 9.68 electrons, and dxy + dx²−y² − (dxz + dyz)/2 − dz² is +0.24, with z along the axis of Vzz. These counts move charge from anions to cations, so they compare only between sites with like neighbours, and to about 0.03 electron. A positive imbalance makes Vzz more positive, but uneven p orbitals, which aren't counted, often outweigh it.", "The gradient at Au1 and Au2 is less sure than the known error says. Those of linear gold(I) were 11 to 38% too small, and those of square-planar gold(III) up to 1.9 mm/s off, most of all where the measured one is near zero.", "Where the asymmetry is near 1, Vzz's sign and axis say little.", "The remaining notes are on the crystal's structure and ground state.", "The ground state's band edges weren't searched for again with spin–orbit coupling, so its gap with that may be too wide."]}, "run_times": {"this_property": ["r²SCAN+rVV10 single point with electric field gradients (48 atoms, 32 k-points): 3.4 min on 4 vCPUs (Intel Xeon).", "r²SCAN+rVV10 single point (48 atoms, 32 k-points): 70 s on 16 vCPUs (AMD EPYC).", "Together these used 32 vCPU-minutes."]}}